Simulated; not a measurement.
{"formula": "Ba2PtAuZn", "space_group": "P2_1/m", "property": "Mössbauer parameters", "of": {"nucleus": "197Au"}, "method": {"name": "r²SCAN", "program": "dft", "known_error": "Those of linear gold(I) were 11 to 38% too small, and those of square-planar gold(III) up to 1.9 mm/s off, most of all where the measured one is near zero."}, "notes": ["Spin–orbit coupling is left out, which can move the gradients at and beside Pt and Au. In our tests it moved some heavy elements' by next to nothing, and Bi's in Bi₂Se₃ by over half.", "The line was fitted to shifts from −1.47 to +2.45 mm/s, so one outside that range may be further off."], "values": {"sites": {"Au": {"isomer_shift_mm_per_s": null, "quadrupole_splitting_mm_per_s": 1.9, "Vzz_1e21_V_per_m2": 17.9, "asymmetry": 0.07, "Vzz_axis": "at 71° to its shortest bond (to Zn)"}}}, "structure": {"cell": {"a": 8.12, "b": 4.612, "c": 8.62, "beta": 113.81}, "sites": [["Ba", "2e", 0.074, 0.25, 0.2215], ["Ba", "2e", 0.6361, 0.25, 0.3343], ["Pt", "2e", 0.0754, 0.25, 0.6116], ["Au", "2e", 0.6598, 0.25, 0.9166], ["Zn", "2e", 0.3027, 0.25, 0.9218]], "relaxed_in": "r²SCAN", "starting_structure": "a calculated one from the Alexandria database"}, "ground_state": {"method": "r²SCAN", "program": "dft", "energy_above_hull_meV_per_atom": 70, "magnetic_order": "none"}, "notes_on_the_results": {"notes": ["The parameters are for atoms at rest. Velocities are for the γ ray of 77.3 keV. The splitting has the sign of eQVzz, for the ground level's tabulated quadrupole moment Q of +547 mb (Stone, IAEA, INDC(NDS)-0833, 2021).", "At Au the isomer shift comes out as +6.12 mm/s.", "By Löwdin's projections in the DFT code, Au's d orbitals hold 9.74 electrons, and dxy + dx²−y² − (dxz + dyz)/2 − dz² is +0.01, with z along the axis of Vzz. These counts move charge from anions to cations, so they compare only between sites with like neighbours, and to about 0.03 electron. A positive imbalance makes Vzz more positive, but uneven p orbitals, which aren't counted, often outweigh it.", "The isomer shift is against a source in Pt, from the density at the nucleus by a straight line that is fitted to the measured shifts of 12 sites. It misses those by nearly a fifth of their range, so the shift isn't given as a value."]}, "run_times": {"this_property": ["r²SCAN single point with electric field gradients (10 atoms, 1,296 k-points): 65 s on 16 vCPUs (Intel Xeon).", "r²SCAN single point with electric field gradients on a coarser k-mesh as a check (10 atoms, 616 k-points): 2.7 min on 4 vCPUs (Intel Xeon).", "r²SCAN single point (10 atoms, 324 k-points): 30 s on 16 vCPUs (AMD EPYC).", "Together these used 36 vCPU-minutes."]}}